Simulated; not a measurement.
{"formula": "In2AlAsSe3", "space_group": "Cm", "property": "large polarons", "method": {"name": "r²SCAN+rVV10, by Fröhlich's model and Feynman's solution of it, from the band masses, the Born charges and the vibrations at Γ, with the response to a field in r²SCAN", "program": "dft", "known_error": "In our tests on six simple semiconductors and halides, the electrons' coupling lay within 20% of the value that follows from measurements in five (listed by Devreese, arXiv:cond-mat/0004497) and was half of it in CuCl (whose measured phonon we took from memory), and holes, edges of d or f bands and compounds of Pb, Bi or Po weren't tested."}, "notes": ["Spin–orbit coupling is left out. Where an edge is made of the levels of In or As or Se, other than s levels, it can change that carrier's mass severalfold, and the other values change with the mass.", "Masses are in electron masses, at the polar phonons' energy from each band edge, and α is the Fröhlich coupling. The model leaves out short-range forces, which can trap a carrier whatever its α.", "Here k is in the reciprocal vectors of the cell that is given."], "caution": "Some of these results are doubtful; see the notes after them.", "structure": {"cell": {"a": 13.566, "b": 4.05, "c": 7.021, "beta": 99.1}, "sites": [["In", "2a", 0, 0, 0], ["In", "2a", 0.2593, 0, 0.727], ["Al", "2a", 0.4927, 0, 0.4939], ["As", "2a", 0.0625, 0, 0.6678], ["Se", "2a", 0.3204, 0, 0.4061], ["Se", "2a", 0.5778, 0, 0.211], ["Se", "2a", 0.8061, 0, 0.9679]], "relaxed_in": "r²SCAN+rVV10", "starting_structure": "a calculated one, made by putting other elements into a structure from the Materials Project or the Crystallography Open Database and relaxing it with the learned potential PET-OMat"}, "values": {"electron_frohlich_coupling": 0.442, "electron_polaron_binding_meV": 9.9, "electron_polaron_mass_m_e": 0.16, "hole_frohlich_coupling": 1.25, "hole_polaron_binding_meV": 30, "hole_polaron_mass_m_e": 1.2, "mean_longitudinal_polar_phonon_meV": 22}, "ground_state": {"method": "r²SCAN+rVV10", "program": "dft", "energy_above_hull_meV_per_atom": 34, "magnetic_order": "none"}, "notes_on_the_results": {"notes": ["ε∞ is 7.31 and ε₀ is 10.9, and 1/ε∞ − 1/ε₀, as a mean over directions, is 0.0446. The longitudinal polar modes that screen most lie between 6 and 43 meV. One mean stands for them only roughly.", "Electrons, at Γ: the conductivity mass is 0.15, and α uses ⟨√m⟩² = 0.14. Summed over the polar modes, α is 0.44, and with a mean phonon of 22 meV the length √(ħ/2mω) is 34.3 Å. The polaron is bound by 9.9 meV, and its mass is 0.16.", "Holes, at a point near k = (0.67, 0, −0.08): the conductivity mass is 0.80, and α uses ⟨√m⟩² = 1.3. Summed over the polar modes, α is 1.25, and with a mean phonon of 23 meV the length √(ħ/2mω) is 11.0 Å. The polaron is bound by 29.8 meV, and its mass is 1.2. With the band's anisotropy, the coupling adds to the polaron's mass, to first order, as α = 2.09 would in a round band. By direction and band, the masses run from about 0.33 to 10 or more, so one mass stands for them only roughly. At Γ the valence bands are within 0.02 eV of this edge, which a parabola with that conductivity mass wouldn't be, so the holes' values are rough.", "Each band within 0.12 eV of an edge is calculated out to 0.4 Å⁻¹ from it, and interpolated smoothly between the calculated directions. The conductivity mass is from the carriers' mean squared speed in those bands, by Boltzmann's weights. Their kT is set to two fifths of the phonons' energy, so that a parabolic band's current would be carried at that energy.", "For the coupling and the range of masses, a band is taken as a parabola in each direction, which understates α and the polaron's mass where it flattens further out. Where it doesn't reach the phonons' energy, the parabola is fitted where it comes nearest to that, and is rough. In the coupling, a split-off band counts by its Boltzmann factor at 300 K, or is left out if it's over 0.04 eV away and flat in some direction. A polaron's mass is the conductivity mass times the factor that Feynman's whole solution gives for the ellipsoid that best fits its band.", "With so narrow a calculated gap, ε∞ and a light band's mass can be far off, and the polarons' values with them.", "The remaining notes are on the crystal's structure and ground state.", "At its size, the gap in r²SCAN+rVV10 is typically 20 to 40% too narrow, by our tests, and can be under half the real one."]}, "run_times": {"this_property": ["r²SCAN+rVV10 finite-difference Γ-point phonons with their ground state (7 atoms, 128 k-points): 3.5 min on 16 vCPUs (Intel Xeon).", "r²SCAN DFPT permittivity and Born charges with their ground state (7 atoms, 128 k-points, further k-points of its own for the field's response): 8.3 min on 4 vCPUs (Intel Xeon Platinum 8488C).", "r²SCAN+rVV10 single point with band energies, 2 runs (7 atoms, 128 k-points): 15 s (bands at 105 k-points) and 28 s (bands at 197 k-points) on 16 vCPUs (Intel Xeon).", "r²SCAN+rVV10 single point with band energies, 3 runs (7 atoms, 128 k-points): from 9 s (bands at 1 k-point) to 10 s (bands at 10 k-points) on 4 vCPUs (AMD EPYC), summing to 29 s.", "r²SCAN+rVV10 single point with band energies (7 atoms, 128 k-points, bands at 197 k-points): 56 s on 4 vCPUs (Intel Xeon).", "Together these used 1.8 vCPU-hours."]}}